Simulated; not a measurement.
{"material": "amorphous SiO₂/largely crystalline HfO₂ with an oxide layer of Mo, at 10.9×10¹⁴ cations/cm²", "family": "thinner and thicker dipole layers between amorphous silica and largely crystalline hafnia", "design": {"dopant": "Mo", "codopant": null, "share": 50, "cations": 12}, "added_cations_1e14_per_cm2": {"Mo": 10.88}, "method": "Learned potentials made this structure. NEP89 quenched the two films, and PET-MAD relaxed them, and then, with every mass set to 25 u, melted the middle of the stack at 5000 K, held it at 3200 K for 4.5 ps, cooled it to 1400 K in 9 ps and then to 100 K, and relaxed it. r²SCAN at 500 eV (PAW, Γ point, dipole correction) then relaxed it for up to 12 steps, towards 0.12 eV/Å. Atoms tagged 0 stayed where the potentials put them, and those tagged 2 moved as one body. The undoped stacks' and crystalline oxides' values were calculated beforehand in the DFT code, with the same PAW files. A threshold shift is the vacuum step of a blank, which is the same stack with a layer of HfO₂, less this stack's. The blank's layer has as many cations as this one. What HSE06 adds to the blank is taken from a blank with eight. No cell was tested for whether bonds still join the silica to the hafnia.", "check_against_measurements": "At this dose the method failed its check. With La, Al and Y, mean shifts from the blank were 0.37 V off, where predicting no shift gives 0.29, though the three came out in the measured order. From the stack with no layer, which wasn't the check's zero, they were 0.20 V off. The measured values were interpolated or scaled from other doses, and the other elements and quantities are unchecked at this one. No measured shift was compared for Mo.", "limits": "There is no silicon channel, gate metal or fixed charge, and the layer was put at the interface by hand. The potentials have no explicit long-range electrostatics. PET-MAD's energies favour large dipoles more than r²SCAN's do, so it probably exaggerates differences between layers. The slab's free faces can set its gap. The melt's height is fixed by an assumed volume for each oxide, which the added thickness mostly repeats.", "note": "This is one small glass. Its step scatters from glass to glass by 0.6 to 1.2 V, depending on the layer, so only the mean of many is a prediction. A state's shares are as the DFT code divides it among the atoms, and another division would give other shares.", "zero_of_the_shifts": "The blank only adds HfO₂ to HfO₂, which should shift nothing, yet its vacuum step lies 0.41 ± 0.05 V from that of the stack with no layer, for an unknown cause. So the zero of these shifts is unsure by about that much, and those from the blank were mostly more negative than the measured ones.", "threshold_shift_of_all_cells_V": {"mean": -0.455, "standard_error": 0.092, "cells": 126, "mean_from_the_stack_with_no_layer": -0.041}, "r2SCAN": {"vacuum_step_hafnia_less_silica_eV": -1.053, "slab_gap_eV": 1.989, "highest_filled_state_shares": {"Si": 0.0, "O": 0.96, "Hf": 0.04, "Mo": 0.0}, "lowest_empty_state_shares": {"Si": 0.02, "O": 0.38, "Hf": 0.0, "Mo": 0.6}, "threshold_shift_V": -1.023, "largest_force_left_eV_per_angstrom": 0.479, "dopants": {"Mo": {"effective_coordination_number": 4.15, "oxygen_bond_angstrom": 1.803, "share_of_its_oxygens_on_Si": 0.22, "share_of_its_oxygens_on_Hf": 0.43}}, "Si_O_Si_bridges": 43, "oxygens_on_one_Si": 11, "O_O_bonds": 0}, "structure_from_the_learned_potentials": {"cell_angstrom": [10.5, 10.5, 33.0], "elements": "Si Si Si O O Si O Si O O O O O Si O Si O Si O O O Si O O Si O O O O O Si Si Si O Si Si O Si O O O O Si O Si O O O O O Si Si O O O Si Si O O O Si O O Si O O O O O O O O Hf O O O Hf O O O O O O O O O O O Hf Hf O O O O Hf O Hf Hf Hf Hf Hf O O O O Hf O Hf O Hf Hf O O O O Hf O O Hf O Hf Hf Hf O O Hf Hf O Hf Hf O O O O Hf O O O O O O O O O O Mo O O O O O O Mo O Mo O O O O O O Mo O O O O O Mo O Mo O Mo Mo O O Mo O O O Mo O Mo O O Mo O O O O O O O", "tags": "100000100111101010100010000011111100110000011010001111111110111101101000122212212212222111111221112121211212122211211122211221112212212111221221111111111111111111111111111111111111111111111111", "positions_angstrom": [[4.917, 8.759, 12.26], [4.351, 6.326, 8.888], [2.448, 8.462, 8.04], [2.838, 4.144, 6.2], [7.627, 9.33, 5.342], [5.653, 1.527, 7.789], [4.996, 0.891, 9.152], [7.677, 0.293, 6.036], [6.146, 0.677, 6.47], [9.71, 2.767, 11.825], [10.313, 10.338, 11.335], [3.836, 6.494, 10.405], [4.883, 9.8, 13.5], [7.079, 5.138, 6.142], [8.026, 0.776, 12.325], [1.261, 4.443, 6.449], [1.426, 3.509, 10.719], [0.442, 7.311, 6.39], [4.394, 9.504, 10.925], [1.574, 8.473, 6.656], [0.241, 3.421, 5.648], [9.214, 2.897, 5.965], [9.031, 5.045, 12.568], [8.537, 1.519, 5.305], [8.112, 7.9, 5.972], [5.745, 7.101, 8.73], [7.882, 7.853, 7.593], [10.353, 6.924, 7.841], [9.623, 4.507, 9.905], [9.751, 1.733, 18.514], [0.409, 7.262, 9.382], [8.784, 0.258, 11.0], [7.796, 8.036, 11.212], [1.245, 6.005, 9.96], [7.291, 6.694, 8.582], [4.309, 4.074, 6.878], [4.33, 0.711, 15.805], [7.123, 1.741, 13.249], [3.362, 9.729, 8.388], [4.557, 2.524, 7.19], [8.149, 4.062, 5.58], [8.451, 0.153, 7.454], [8.473, 1.536, 8.322], [7.995, 9.465, 10.447], [3.828, 10.446, 9.742], [7.405, 5.312, 7.734], [1.397, 8.517, 9.247], [3.285, 7.091, 7.954], [7.002, 2.208, 8.392], [9.685, 7.836, 5.538], [5.406, 10.431, 14.894], [8.867, 4.088, 11.261], [7.828, 6.8, 10.113], [1.68, 0.745, 15.415], [7.323, 3.834, 10.942], [5.917, 3.75, 11.746], [1.424, 0.119, 11.516], [8.964, 1.319, 9.815], [7.098, 1.594, 17.273], [4.376, 4.826, 8.312], [0.833, 2.881, 12.101], [6.324, 8.083, 11.877], [1.441, 1.442, 12.463], [0.733, 4.521, 9.639], [0.984, 4.418, 8.069], [2.433, 0.558, 10.336], [1.741, 9.152, 12.152], [9.368, 2.627, 7.562], [5.857, 2.27, 12.385], [7.318, 6.586, 5.407], [1.026, 5.926, 5.812], [5.529, 4.662, 5.952], [3.891, 8.191, 22.258], [3.778, 6.413, 25.872], [6.265, 1.167, 27.631], [3.778, 9.912, 25.874], [2.282, 2.486, 23.909], [6.308, 6.413, 25.674], [1.061, 6.409, 25.695], [7.456, 4.18, 23.511], [6.264, 4.664, 27.628], [3.466, 1.159, 27.692], [9.155, 10.168, 22.683], [8.705, 8.161, 27.695], [1.02, 4.66, 27.651], [6.265, 8.169, 27.624], [9.035, 2.906, 25.88], [2.235, 4.459, 23.722], [5.75, 2.985, 23.344], [2.574, 4.74, 21.707], [8.979, 0.15, 16.213], [8.65, 7.893, 15.902], [10.134, 4.772, 24.077], [6.307, 9.92, 25.67], [2.317, 6.41, 27.275], [4.186, 3.61, 19.275], [6.501, 6.187, 23.608], [0.766, 1.856, 20.403], [10.152, 1.158, 26.175], [8.974, 4.81, 22.395], [7.558, 9.911, 27.259], [5.162, 7.764, 23.74], [1.062, 9.911, 25.694], [2.741, 9.585, 22.908], [1.89, 2.146, 18.804], [2.317, 2.909, 27.274], [4.323, 3.685, 21.909], [10.15, 4.658, 26.177], [8.314, 6.572, 22.889], [7.558, 6.411, 27.262], [2.317, 9.91, 27.275], [9.034, 9.909, 25.878], [0.182, 8.141, 23.904], [4.219, 1.709, 23.884], [6.31, 2.909, 25.672], [2.354, 3.924, 18.068], [1.846, 2.688, 21.884], [9.396, 2.315, 21.548], [7.558, 2.907, 27.261], [3.465, 8.16, 27.691], [4.896, 4.663, 26.155], [5.334, 2.279, 18.126], [0.812, 9.934, 23.092], [1.062, 2.904, 25.692], [3.78, 2.912, 25.876], [0.925, 6.303, 23.642], [6.077, 9.611, 19.494], [0.682, 1.21, 23.95], [4.895, 8.164, 26.153], [4.898, 1.162, 26.155], [4.04, 3.047, 16.824], [1.021, 8.162, 27.652], [8.704, 4.657, 27.693], [8.989, 4.809, 20.282], [10.151, 8.161, 26.177], [0.794, 0.115, 21.157], [7.134, 1.352, 23.3], [2.612, 6.687, 22.596], [1.022, 1.162, 27.652], [8.708, 1.157, 27.693], [5.908, 5.935, 19.136], [9.035, 6.41, 25.882], [3.464, 4.662, 27.69], [2.973, 7.976, 20.071], [5.026, 8.27, 18.262], [8.244, 0.968, 21.997], [7.435, 0.269, 20.576], [10.075, 7.737, 10.671], [2.627, 8.538, 15.314], [5.384, 8.583, 20.963], [6.608, 0.945, 14.524], [6.657, 5.738, 16.547], [4.068, 7.018, 19.116], [9.716, 2.55, 15.491], [2.931, 2.138, 15.494], [0.501, 5.02, 17.914], [6.483, 2.95, 21.314], [6.206, 9.304, 15.778], [4.092, 7.44, 12.775], [9.433, 5.228, 15.203], [2.799, 5.031, 12.77], [0.106, 8.139, 12.531], [8.47, 3.816, 17.347], [0.657, 9.055, 17.106], [0.739, 6.695, 13.032], [4.972, 0.641, 19.067], [0.76, 3.739, 13.51], [1.223, 9.437, 15.56], [6.288, 5.557, 21.614], [7.346, 5.322, 18.019], [1.768, 3.348, 16.129], [7.909, 9.25, 16.522], [8.847, 2.096, 17.07], [3.396, 2.642, 13.973], [3.201, 5.993, 17.981], [5.556, 4.34, 20.519], [7.843, 3.082, 13.822], [0.254, 7.273, 19.708], [1.591, 4.518, 19.937], [4.147, 5.701, 12.076], [10.497, 9.076, 14.171], [9.505, 3.972, 14.127], [5.72, 4.996, 12.86], [4.629, 4.157, 10.888], [10.48, 5.627, 19.54], [8.714, 8.024, 12.587], [6.641, 3.643, 18.948], [8.707, 6.363, 18.289], [7.674, 9.101, 18.287], [4.041, 5.787, 20.642], [0.423, 5.521, 21.784], [5.073, 4.749, 24.104]]}, "structure_after_r2SCAN": {"cell_angstrom": [10.5, 10.5, 33.0], "elements": "Si Si Si O O Si O Si O O O O O Si O Si O Si O O O Si O O Si O O O O O Si Si Si O Si Si O Si O O O O Si O Si O O O O O Si Si O O O Si Si O O O Si O O Si O O O O O O O O Hf O O O Hf O O O O O O O O O O O Hf Hf O O O O Hf O Hf Hf Hf Hf Hf O O O O Hf O Hf O Hf Hf O O O O Hf O O Hf O Hf Hf Hf O O Hf Hf O Hf Hf O O O O Hf O O O O O O O O O O Mo O O O O O O Mo O Mo O O O O O O Mo O O O O O Mo O Mo O Mo Mo O O Mo O O O Mo O Mo O O Mo O O O O O O O", "tags": "100000100111101010100010000011111100110000011010001111111110111101101000122212212212222111111221112121211212122211211122211221112212212111221221111111111111111111111111111111111111111111111111", "positions_angstrom": [[5.261, 8.667, 12.177], [4.351, 6.326, 8.888], [2.448, 8.462, 8.04], [2.838, 4.144, 6.2], [7.627, 9.33, 5.342], [5.653, 1.527, 7.789], [5.048, 0.847, 9.142], [7.677, 0.293, 6.036], [6.146, 0.677, 6.47], [9.852, 2.712, 11.88], [10.43, 10.405, 11.362], [3.836, 6.378, 10.41], [5.278, 9.676, 13.447], [7.079, 5.138, 6.142], [8.12, 0.772, 12.342], [1.261, 4.443, 6.449], [1.508, 3.542, 10.732], [0.442, 7.311, 6.39], [4.59, 9.398, 10.882], [1.574, 8.473, 6.656], [0.241, 3.421, 5.648], [9.214, 2.897, 5.965], [9.12, 4.967, 12.619], [8.537, 1.519, 5.305], [8.112, 7.9, 5.972], [5.745, 7.101, 8.73], [7.882, 7.853, 7.593], [10.353, 6.924, 7.841], [9.658, 4.425, 9.942], [10.335, 1.256, 18.112], [0.358, 7.283, 9.388], [8.891, 0.296, 11.006], [8.184, 7.993, 11.111], [1.187, 6.028, 9.978], [7.291, 6.694, 8.582], [4.309, 4.074, 6.878], [4.565, 0.304, 15.826], [7.226, 1.679, 13.332], [3.362, 9.729, 8.388], [4.557, 2.524, 7.19], [8.149, 4.062, 5.58], [8.451, 0.153, 7.454], [8.473, 1.536, 8.322], [8.143, 9.497, 10.434], [3.936, 10.361, 9.753], [7.405, 5.312, 7.734], [1.396, 8.502, 9.259], [3.285, 7.091, 7.954], [7.002, 2.208, 8.392], [9.685, 7.836, 5.538], [5.732, 10.191, 14.912], [8.954, 3.998, 11.317], [7.924, 6.721, 10.049], [1.944, 0.466, 15.655], [7.419, 3.677, 11.042], [6.005, 3.66, 11.835], [1.534, 0.141, 11.573], [9.013, 1.354, 9.808], [7.492, 1.274, 17.446], [4.376, 4.826, 8.312], [0.974, 2.892, 12.134], [6.65, 7.999, 11.782], [1.623, 1.469, 12.508], [0.754, 4.522, 9.648], [0.984, 4.418, 8.069], [2.589, 0.49, 10.417], [1.812, 9.173, 12.237], [9.368, 2.627, 7.562], [5.908, 2.204, 12.537], [7.318, 6.586, 5.407], [1.026, 5.926, 5.812], [5.529, 4.662, 5.952], [4.561, 7.575, 22.882], [4.415, 5.808, 26.611], [6.903, 0.562, 28.37], [4.416, 9.308, 26.613], [3.01, 1.91, 24.733], [6.945, 5.809, 26.413], [1.698, 5.804, 26.434], [8.134, 3.575, 24.231], [6.902, 4.06, 28.367], [4.103, 0.555, 28.431], [9.894, 9.522, 23.384], [9.342, 7.556, 28.433], [1.657, 4.055, 28.39], [6.902, 7.565, 28.363], [9.672, 2.302, 26.619], [2.934, 3.879, 24.492], [6.482, 2.369, 24.011], [3.413, 4.147, 22.476], [9.273, -0.194, 16.146], [8.916, 7.57, 16.138], [10.773, 4.198, 24.792], [6.944, 9.316, 26.409], [2.954, 5.806, 28.014], [4.874, 3.016, 19.97], [7.104, 5.597, 24.354], [1.598, 1.159, 21.404], [10.79, 0.553, 26.914], [9.564, 4.37, 23.125], [8.195, 9.307, 27.998], [5.807, 7.141, 24.38], [1.699, 9.307, 26.433], [3.475, 8.908, 23.735], [2.33, 1.577, 19.636], [2.954, 2.304, 28.013], [5.129, 3.077, 22.567], [10.787, 4.053, 26.916], [8.928, 6.079, 23.714], [8.195, 5.806, 28.0], [2.954, 9.306, 28.014], [9.672, 9.304, 26.617], [0.857, 7.494, 24.682], [4.948, 1.127, 24.632], [6.947, 2.305, 26.411], [2.934, 3.278, 18.842], [2.692, 2.102, 22.698], [10.137, 1.526, 22.057], [8.195, 2.303, 28.0], [4.102, 7.556, 28.43], [5.534, 4.058, 26.894], [5.964, 1.792, 18.714], [1.563, 9.27, 23.963], [1.699, 2.3, 26.431], [4.418, 2.307, 26.615], [1.638, 5.659, 24.396], [6.709, 9.015, 20.012], [1.432, 0.616, 24.665], [5.532, 7.56, 26.892], [5.535, 0.558, 26.894], [4.453, 2.297, 17.509], [1.658, 7.557, 28.391], [9.341, 4.053, 28.431], [9.602, 4.387, 21.002], [10.788, 7.556, 26.916], [1.654, -0.627, 22.004], [7.835, 0.716, 23.88], [3.295, 6.073, 23.302], [1.659, 0.557, 28.391], [9.345, 0.552, 28.432], [6.543, 5.371, 19.8], [9.672, 5.805, 26.621], [4.101, 4.057, 28.429], [3.58, 7.288, 20.786], [5.567, 7.684, 18.873], [8.95, 0.235, 22.607], [8.146, -0.55, 21.23], [9.976, 7.766, 10.661], [2.959, 8.303, 15.661], [5.988, 8.006, 21.519], [6.835, 0.845, 14.635], [6.965, 5.393, 17.096], [4.724, 6.398, 19.81], [9.93, 2.359, 15.366], [3.284, 1.772, 15.98], [1.08, 4.366, 18.805], [7.27, 2.387, 21.908], [6.545, 9.058, 15.774], [4.368, 7.403, 12.727], [9.551, 5.054, 15.327], [2.958, 5.032, 12.873], [0.264, 8.133, 12.719], [8.938, 3.496, 17.575], [0.98, 8.786, 17.421], [0.84, 6.58, 12.783], [5.722, 0.116, 19.643], [0.894, 3.746, 13.536], [1.531, 9.163, 15.876], [7.101, 4.944, 22.304], [7.868, 4.887, 18.426], [2.195, 2.857, 16.911], [8.191, 8.982, 16.642], [9.214, 1.797, 16.995], [3.617, 2.642, 14.588], [3.849, 5.334, 18.722], [6.356, 3.784, 21.145], [7.947, 3.022, 13.891], [0.786, 6.703, 20.36], [2.415, 4.034, 20.741], [4.28, 5.658, 12.091], [10.846, 8.666, 14.462], [9.623, 3.881, 14.16], [5.835, 4.929, 12.895], [4.755, 4.08, 10.933], [11.216, 5.03, 20.438], [8.922, 8.089, 12.65], [7.328, 3.139, 19.488], [9.062, 6.048, 18.737], [8.027, 8.923, 18.428], [4.837, 5.231, 21.417], [1.058, 4.942, 22.516], [5.731, 4.115, 24.819]]}, "run_times": ["melt and quench of 2 cells with the learned potential PET-MAD, 64 runs (192 atoms): 2,609 to 7,186 s each on 4 vCPUs (AMD EPYC, Intel Xeon).", "r²SCAN relaxation, 127 runs (192 atoms): 134 to 1,825 s each on 16 vCPUs (AMD EPYC, Intel Xeon).", "HSE06 single point, 4 runs (192 atoms): 673 to 874 s each on 16 vCPUs (AMD EPYC)."]}